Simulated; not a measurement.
{"formula": "CsAlO2", "space_group": "Fd-3m", "property": "lattice thermal conductivity", "of": {"temperature_K": 300}, "method": {"name": "the phonons' Boltzmann equation with three-phonon, four-phonon and isotope scattering, and wave-like tunnelling between branches, on forces from r²SCAN", "program": "The DFT code, and phono3py 4.13, with our own scripts for the force constants, the four-phonon rates and the isotopes' scattering", "known_error": "In our test of r²SCAN near 300 K on 7 crystals with such strongly damped phonons, it was typically a factor of 1.4 from the measured value, and mostly too low. Our first tests had four-phonon rates from the quartic constants alone. With this record's method, on r²SCAN's or r²SCAN+rVV10's forces from the DFT code, 68 crystals' conductivities near 300 K lay a median of 12% above their measured values, and missed them by a factor of 1.3 on average. Most of those have no molecular ion."}, "notes": ["The conductivity is a mean over directions, for the perfect lattice as it is at 0 K, whether or not that survives to this temperature.", "The force constants were fitted to the forces in 62 randomly displaced supercells, with Born charges found by perturbation theory with r²SCAN.", "The strongest bonds set the cubic forces' share, which says little of a loosely held atom.", "The carriers' medians are weighted by the heat that each mode carries, and that of the free path needn't be the product of the other two. These medians follow whichever modes still carry the heat, so more scattering can raise them.", "Branches are counted from the lowest at each wavevector.", "The phonons' mesh has 1,331 wavevectors, and a listed mode's share of the heat is that of all its equivalent wavevectors together. The modes nearest Γ also stand for the longer waves that the mesh misses, so their shares, and those of the lowest frequencies, depend on the mesh. The four-phonon rates are sampled at random, so the lifetime and share of a mode that is scattered mostly that way can be far off.", "Tunnelling between branches is in the conductivity, and is left out of the shares of the heat and of the medians.", "Wavevectors q are in the reciprocal axes of the conventional cell.", "The remaining notes are on the crystal's structure and ground state.", "The gap in r²SCAN is typically 20 to 30% too narrow, by our tests."], "caution": "Some of these results are doubtful; see the notes after them.", "structure": {"origin_choice": 2, "cell": {"a": 8.126}, "sites": [["Cs", "8a", 0.125, 0.125, 0.125], ["Al", "8b", 0.375, 0.375, 0.375], ["O", "16d", 0.5, 0.5, 0.5]], "relaxed_in": "r²SCAN", "starting_structure": "a measured one from the Crystallography Open Database"}, "values": {"conductivity_W_per_m_K": 5.4, "isotopically_pure_conductivity_W_per_m_K": 5.4, "conductivity_in_100_nm_grains_W_per_m_K": 5.1, "frequency_below_which_heat_is_carried_in_100_nm_grains_cm-1": {"50%": 177, "90%": 415}, "percent_of_heat_by_the_lowest_three_branches_in_100_nm_grains": 9, "lattice_thermal_diffusivity_mm2_per_s": 2.8, "isochoric_heat_capacity_MJ_per_m3_K": 1.89, "heat_carriers": {"median_free_path_nm": 3.5, "median_speed_km_per_s": 4.5, "median_lifetime_ps": 0.74, "percent_of_heat_capacity_that_carries_half_the_heat": 17}, "frequency_below_which_heat_is_carried_cm-1": {"50%": 175, "90%": 415}, "percent_of_heat_by_frequency_cm-1": {"0 to 50": 9, "50 to 100": 16, "100 to 150": 16, "150 to 200": 14, "200 to 250": 17, "250 to 300": 10, "300 to 350": 2, "350 to 400": 4, "400 to 450": 6, "450 to 500": 2, "over 500": 4}, "percent_of_heat_by_branch": {"1": 4, "2": 2, "3": 5, "4": 3, "5": 8, "6": 3, "7 to 24": 75}, "modes_that_carry_the_most_heat": [{"branch": 3, "at": "q = (1/11, 1/11, 1/11)", "equivalent_wavevectors": 8, "frequency_cm-1": 40, "speed_km_per_s": 5.2, "lifetime_ps": 10, "percent_of_heat": 2.2}, {"branch": 3, "at": "q = (2/11, 0, 0)", "equivalent_wavevectors": 6, "frequency_cm-1": 38, "speed_km_per_s": 4.3, "lifetime_ps": 12, "percent_of_heat": 1.2}, {"branch": 4, "at": "q = (7/11, 3/11, 1/11)", "equivalent_wavevectors": 48, "frequency_cm-1": 87, "speed_km_per_s": 4.8, "lifetime_ps": 1.4, "percent_of_heat": 0.9}, {"branch": 10, "at": "q = (5/11, 3/11, 1/11)", "equivalent_wavevectors": 48, "frequency_cm-1": 136, "speed_km_per_s": 6.8, "lifetime_ps": 0.65, "percent_of_heat": 0.8}, {"branch": 9, "at": "q = (7/11, 5/11, 3/11)", "equivalent_wavevectors": 48, "frequency_cm-1": 136, "speed_km_per_s": 6.8, "lifetime_ps": 0.63, "percent_of_heat": 0.8}, {"branch": 10, "at": "q = (6/11, 4/11, 2/11)", "equivalent_wavevectors": 48, "frequency_cm-1": 171, "speed_km_per_s": 7.4, "lifetime_ps": 0.54, "percent_of_heat": 0.8}, {"branch": 12, "at": "q = (5/11, 3/11, 1/11)", "equivalent_wavevectors": 48, "frequency_cm-1": 232, "speed_km_per_s": 7.0, "lifetime_ps": 0.5, "percent_of_heat": 0.7}, {"branch": 9, "at": "q = (6/11, 4/11, 2/11)", "equivalent_wavevectors": 48, "frequency_cm-1": 136, "speed_km_per_s": 6.9, "lifetime_ps": 0.57, "percent_of_heat": 0.7}], "heat_capacity_weighted_anharmonic_linewidth_percent_of_frequency": 4.4, "cubic_forces_at_classical_thermal_displacements_percent_of_harmonic": 16, "four_phonon_percent_of_heat_carrying_phonons_scattering": 19, "tunnelling_percent_of_conductivity": 17}, "ground_state": {"method": "r²SCAN", "program": "dft", "energy_above_hull_meV_per_atom": 0, "magnetic_order": "none"}, "notes_on_the_results": {"notes": ["The isotopes' scattering is by Tamura's formula, with each atom's density of modes from our own sum over 41,666 wavevectors, in place of phono3py's widths.", "The four-phonon rates are our own sum of the golden rule. Beside the quartic constants, their amplitude has the cubic ones in second order, which cancel much of the quartic term where stiff bonds swing.", "Resonances, which the three-phonon rates already count, are subtracted from the four-phonon ones, and a rate that then falls below zero is set to zero.", "The conductivity would be 22% higher without four-phonon scattering, and 4% lower in the relaxation-time approximation.", "The grains' walls are taken to scatter every phonon. The conductivity in grains includes 0.92 W/(m K) of tunnelling, which was calculated again with the walls' scattering added to the modes' widths.", "Tunnelling isn't calculated again for the mean values without four-phonon scattering and with one isotope of each element, but is held at 0.93 W/(m K).", "By the fitted force constants, the lowest optical mode at Γ is 70 cm⁻¹, with 100% of its kinetic energy on O; and the lowest mode of the waves that double the cell, at X, is 24 cm⁻¹, moving the atoms mostly across the wavevector, with 89% of its kinetic energy on Cs. Under 40 cm⁻¹ the fit can be off by tens of cm⁻¹, and can hide a weak instability. A mode can be low because its atoms are heavy, so these shares needn't show which atom is held most loosely.", "At 300 K its phonons are strongly damped. Heat then also shifts their frequencies, which is left out, and can change the value by a third or more.", "A separate calculation of its harmonic spectrum, by frozen waves, found no imaginary mode at its own wavevectors."]}, "run_times": {"this_property": ["Drawing of randomly displaced supercells: 1 s on 4 vCPUs (Intel Xeon).", "r²SCAN single point, 64 runs: from 9 s (24 atoms, 9 k-points) to 29 s (40 atoms, 9 k-points) on 4 vCPUs (AMD EPYC), summing to 18 min.", "r²SCAN single point, 2 runs (40 atoms, 12 k-points): 10 s each on 16 vCPUs (AMD EPYC).", "r²SCAN DFPT permittivity and Born charges with their ground state (8 atoms, 4×4×4 k-mesh, further k-points of its own for the field's response): 6 s on 4 vCPUs (AMD EPYC).", "phono3py and our own script, phonon Boltzmann transport with three-phonon scattering and randomly sampled four-phonon processes, after a fit of force constants to given forces (8 atoms, 1,331 three-phonon q-points): 9.2 min on 16 vCPUs (Intel Xeon).", "Together these used 3.8 vCPU-hours."]}}